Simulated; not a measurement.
{"subject": "Segregation of O as an interstitial to the coincidence interface of tetragonal MoSi2(110) with TiN(001)", "series": ["Guests as interstitials at the coincidence interface of tetragonal MoSi2(110) with TiN(001), in which the guest changes", "O as an interstitial at the interfaces of MoSi2 (C11b), in which the other material or the faces that meet changes"], "method": "Plane-wave PAW r²SCAN, at a cutoff of 540 eV, with no spin–orbit coupling, zero-point energy or entropy. The periodic cell has 204 sites and one guest for every 1.06 nm² of the interface, 9.0 Å from its images. Its size is fixed, and its second interface, whose atoms are held, is 13.7 Å away across the MoSi2. The learned potential PET-MAD proposed forms at the interface from 66 starts. r²SCAN relaxed 8 of those forms, mostly the likeliest to be lowest. The perfect crystal, in a cell of 81 sites, was searched likewise. Throughout, the perfect crystal included, the guest is an added atom. It may prefer another sort of site, which isn't compared here. A guest beside a vacancy wasn't tried, and a large one may lie lower there. Nor was it tried on the sites of the TiN or inside that, where it may lie lower. Relaxations ran to 0.015 eV/Å, looser than the program's default, on 4 k-points with a Gaussian smearing of 0.25 eV. Each energy is a single point on 22 k-points, at a smearing of 0.15 eV, with a search for lower electronic states, extrapolated to no smearing. In those the program solves a few k-points and interpolates to the rest, which isn't its default, and the search's trials take a coarser mesh. The other cells' meshes are about as dense. The other methods are such single points on r²SCAN's lowest structures, scaled to their own volume of MoSi2: PBEsol (510 eV, lengths × 0.9978) and RPBE (510 eV, lengths × 1.0101). Neighbours are an element's atoms up to 1.25 times as far as its nearest. A segregation energy is a form's energy less that of the guest's lowest form in the perfect crystal, so a negative one means that the interface binds it. The perfect crystal's lowest form was also relaxed in r²SCAN in a cell of 432 sites. That changes its lowest energy by -0.08 eV in r²SCAN, -0.08 eV in PBEsol and -0.08 eV in RPBE, and the segregation energies count from there. Whether the guest would dissolve or precipitate isn't tested.", "known_errors": "In our tests on 6 cases at interfaces, twice the area moved the lowest segregation energy by 0.04 eV on average (8% of the mean size, and at most 0.11 eV), and the change in the work of separation by 0.07 eV on average (8% of the mean size, and at most 0.18 eV). Harder searches on other potentials found a form over 0.05 eV lower, in the bulk or at the interface, in none of 20 random cases, and on the faces in 4 of 20. None of those tests had a compound wire or SiO2. An added guest in a conducting compound has many forms. In MoSi2 and WSi2 a defect's energy can converge slowly with the cell's size. So a weak binding's sign may differ at a lower coverage. ", "lab_check": "Too few measurements could be compared to pass or fail our segregation energies at interfaces. Against the only one, a loosely measured enthalpy at Al's interface with Al₂O₃, r²SCAN bound the guest too weakly, by 57% of the measured size.", "clean_interface": {"method": "r²SCAN", "surface_cells_of_wire_and_partner": [6, 12], "angle_between_their_shortest_lattice_vectors_deg": 1.7, "wire_strain_percent": 0, "partner_principal_strains_percent": [2.7, -3.8], "wire_thickness_A": 13.7, "partner_thickness_A": 9.2, "wire_atoms_in_a_full_layer": 18, "wire_atoms_added_at_the_interface": 0, "wires_outer_layers": [{"atoms": 18, "spacing_from_the_partners_first_layer_A": 2.57}], "pairs_across_the_interface": {"Mo-N": {"shortest_A": 2.45, "within_2.7_A": {"pairs_per_nm2": 3.8, "mean_A": 2.54}}, "Mo-Ti": {"shortest_A": 2.78, "within_3.77_A": {"pairs_per_nm2": 16.9, "mean_A": 3.21}}, "Si-N": {"shortest_A": 2.71}, "Si-Ti": {"shortest_A": 2.65, "within_3.25_A": {"pairs_per_nm2": 18.8, "mean_A": 2.9}}}, "work_of_separation_J_m2": 1.18, "work_of_parting_one_layer_within_the_wire_J_m2": 3.23, "found_by": "learned potentials' searches over translations and the number of the wire's formula units, with the lowest forms relaxed in r²SCAN. The orientation and termination were chosen, and the interface was kept sharp."}, "in_the_perfect_crystal": [{"form": "interstitial", "r²SCAN": {"nearest_site_of_the_clean_cell_A": 1.65, "guest_to_neighbours_A": {"Si": [1.79, 1.79], "Mo": [2.04, 2.04]}, "guest_Voronoi_volume_A3": 8.7, "largest_move_of_the_host_A": 0.22, "guest_Bader_charge_e": -1.67}}, {"form": "interstitial", "r²SCAN": {"nearest_site_of_the_clean_cell_A": 1.19, "guest_to_neighbours_A": {"Si": [1.6, 1.74], "Mo": [1.98]}, "guest_Voronoi_volume_A3": 9.4, "largest_move_of_the_host_A": 0.45, "guest_Bader_charge_e": -1.73, "above_the_lowest_eV": 0.14}}], "at_the_interface": [{"form": "interstitial, 0.6 Å from the plane", "such_places_per_nm2": 1.88, "r²SCAN": {"nearest_site_of_the_clean_cell_A": 1.35, "guest_to_neighbours_A": {"Si": [1.74, 1.8], "Ti": [2.12], "Mo": [2.37, 2.57]}, "guest_Voronoi_volume_A3": 10.3, "largest_move_of_the_host_A": 0.47, "guest_Bader_charge_e": -1.64, "segregation_energy_eV": -3.51}}, {"form": "interstitial, 0.4 Å from the plane", "such_places_per_nm2": 1.88, "r²SCAN": {"nearest_site_of_the_clean_cell_A": 1.47, "guest_to_neighbours_A": {"Si": [1.76, 1.93], "Ti": [2.02], "Mo": [2.07]}, "guest_Voronoi_volume_A3": 9.7, "largest_move_of_the_host_A": 0.34, "guest_Bader_charge_e": -1.59, "segregation_energy_eV": -3.4}}, {"form": "interstitial, 0.3 Å from the plane", "such_places_per_nm2": 1.88, "r²SCAN": {"nearest_site_of_the_clean_cell_A": 1.29, "guest_to_neighbours_A": {"Si": [1.66], "Ti": [1.87], "Mo": [2.03]}, "guest_Voronoi_volume_A3": 10.2, "largest_move_of_the_host_A": 0.38, "guest_Bader_charge_e": -1.48, "segregation_energy_eV": -3.38}}, {"form": "interstitial, 0.2 Å from the plane", "such_places_per_nm2": 1.88, "r²SCAN": {"nearest_site_of_the_clean_cell_A": 1.51, "guest_to_neighbours_A": {"Si": [1.69], "Ti": [2.05, 2.16], "Mo": [2.09]}, "guest_Voronoi_volume_A3": 9.3, "largest_move_of_the_host_A": 0.26, "guest_Bader_charge_e": -1.5, "segregation_energy_eV": -3.34}}, {"form": "interstitial, 0.3 Å from the plane", "such_places_per_nm2": 1.88, "r²SCAN": {"nearest_site_of_the_clean_cell_A": 1.32, "guest_to_neighbours_A": {"Si": [1.64], "Ti": [1.88], "Mo": [2.13]}, "guest_Voronoi_volume_A3": 10.2, "largest_move_of_the_host_A": 0.36, "guest_Bader_charge_e": -1.49, "segregation_energy_eV": -3.31}}, {"form": "interstitial, 0.5 Å from the plane", "such_places_per_nm2": 1.88, "r²SCAN": {"nearest_site_of_the_clean_cell_A": 1.52, "guest_to_neighbours_A": {"Si": [1.77, 1.86], "Ti": [1.98], "Mo": [2.11]}, "guest_Voronoi_volume_A3": 10.0, "largest_move_of_the_host_A": 0.34, "guest_Bader_charge_e": -1.6, "segregation_energy_eV": -3.17}}], "lowest_form": {"segregation_energy_eV": {"r²SCAN": -3.51, "RPBE": -3.1}, "agreement": "The methods agree on the sign. In r²SCAN and RPBE the interface binds the guest. They span 0.41 eV, or 12% of the largest."}, "cohesion": {"method": "The cell is parted between its two materials by 13 Å of vacuum, with a dipole correction, and relaxed. The change in the work of separation is the guest's energy on the faces less that in its lowest form at the interface (Rice and Wang's measure), so a positive one strengthens it and a negative one embrittles it. This is ideal brittle parting, with no plasticity, and it matters only as far as the guest gathers there. r²SCAN relaxed 4 of the potential's forms on the faces. The two materials stay joined at the cell's second interface.", "lab_check": "This sort missed its lab check, of the sign of a guest's effect on adhesion. With the guest in the lowest form that counted on either face, r²SCAN (in some cases r²SCAN+rVV10) had the right sign in 12 of 13 cases where it lowers a measured adhesion, and in 6 of 11 where it raises one (3 of 11 before we found values on oxides' faces unsound, and stopped counting them). With the guest kept on the wire's face those were 9 of 13 and 9 of 11. Most of the measurements are loose, and a bare face can be far more reactive than a real one.", "with_the_guest_on_the_face_of_the_wire": {"form": "added, 1.1 Å beyond the outermost plane of the face of MoSi2", "r²SCAN": {"guest_to_neighbours_A": {"Si": [1.79, 1.79], "Mo": [2.39, 2.87]}, "largest_move_of_the_host_A": 0.08, "guest_Bader_charge_e": -1.59, "change_in_work_function_eV": 0.11, "segregation_energy_eV": -4.65}, "change_in_work_of_separation_eV_per_guest": {"r²SCAN": -1.15, "RPBE": -1.33}, "at_this_coverage": {"r²SCAN": {"J_m2": -0.17, "percent_of_the_clean_work": -14.7}}, "agreement": "The methods agree on the sign. In r²SCAN and RPBE it lowers the work of separation of the interface. They span 0.18 eV, or 14% of the largest."}, "with_the_guest_on_the_face_of_the_other_material": {"form": "added, 2.1 Å beyond the outermost plane of the face of TiN", "r²SCAN": {"guest_to_neighbours_A": {"Ti": [1.63]}, "largest_move_of_the_host_A": 0.68, "guest_Bader_charge_e": -0.96, "change_in_work_function_eV": 1.0, "segregation_energy_eV": -4.37}, "change_in_work_of_separation_eV_per_guest": {"r²SCAN": -0.86, "RPBE": -1.15}, "at_this_coverage": {"r²SCAN": {"J_m2": -0.13, "percent_of_the_clean_work": -11.0}}, "agreement": "The methods agree on the sign. In r²SCAN and RPBE it lowers the work of this parting, which isn't the easiest. They span 0.29 eV, or 25% of the largest."}}, "structure": {"about": "The lowest form at the interface, relaxed in r²SCAN, in Å, from the guest outwards. The interface is normal to z.", "cell": [[9.035, 0.0, 0.0], [-2.291, 11.755, 0.0], [0.0, 0.0, 22.87]], "atoms": "O 0.00 0.00 0.00; Si 0.29 -1.43 -0.94; Si -0.04 1.58 -0.86; Ti 0.41 -0.26 2.06; Mo -2.21 0.16 -0.85; Mo 2.44 0.11 -0.82; N -0.98 1.22 2.05; N -1.13 -1.74 2.00; N 1.97 1.12 1.98; N 1.83 -1.75 1.98; Si 1.23 -0.50 -2.99; Ti -2.61 -0.38 1.96; Si -1.09 0.76 -3.01; Si -2.21 -2.44 -0.69; Ti 0.68 2.69 1.93; Si 2.44 -2.48 -0.61; Si -2.22 2.69 -0.83; Si 2.27 2.74 -0.67; Mo -1.08 -1.83 -2.99; Ti 0.30 -3.13 1.94; Mo 1.17 2.11 -2.96; Mo 0.04 -3.81 -0.85; Ti 3.43 -0.30 1.95; Ti -2.53 2.51 1.78; N 0.44 -0.27 4.07; Mo -0.02 4.05 -0.68; Ti -1.01 1.22 4.06; Si -3.33 -0.53 -2.97; Si 1.20 -3.16 -2.97; N -0.70 4.16 1.75; Ti -1.17 -1.78 4.05; Si 3.45 0.78 -2.97; N -4.03 1.14 1.95; Ti -2.71 -3.26 1.92; Si -1.08 3.42 -2.99; Si -4.41 1.36 -0.72; Ti 3.56 2.56 1.63; Ti 2.07 1.21 4.07; N -2.56 -0.28 4.03; Si 4.60 -1.16 -0.65; Ti 1.87 -1.77 4.08; N 0.63 2.66 4.03; N -4.15 -1.75 2.00; Mo 3.46 -1.86 -2.97; Mo -3.35 2.11 -3.00; Ti 3.28 -3.21 2.00; N 2.23 4.12 1.99; N 0.28 -3.25 4.01; N -1.32 -4.72 1.96; N 3.46 -0.29 4.02; Si 0.03 -1.18 -5.22; N 1.75 -4.67 1.96; N -2.39 2.67 4.00; Si 0.05 1.46 -5.24; Si -3.35 -3.16 -2.91; Si -1.08 -4.43 -2.99; Si 2.25 -5.05 -0.75; Si -2.19 -5.11 -0.76; Si 3.44 3.39 -2.93; Si 1.14 4.70 -2.94; Mo -2.22 0.14 -5.23; Mo 2.30 0.14 -5.23; Ti -3.98 1.19 4.02; Si 2.34 5.25 -0.68; Ti -0.78 4.14 4.00; N -2.73 -3.25 4.00; N -3.87 4.06 1.75; Si -2.24 5.40 -0.82; Ti 0.93 5.66 1.54; Mo -4.42 4.02 -0.63; N 3.64 2.66 3.99; Mo 4.59 -3.88 -0.63; Ti -4.15 -1.75 4.06; N 3.30 -3.24 4.02; Ti 2.25 4.13 3.97; Ti 0.40 -0.32 6.16; Si -2.21 -2.47 -5.22; Si 2.32 -2.47 -5.22; Ti -2.03 5.70 1.82; Si -2.24 2.74 -5.24; Si 2.28 2.75 -5.24; Ti -1.29 -4.74 4.01; Si 3.47 -4.44 -2.93; N -0.96 1.19 6.22; Ti 1.69 -4.74 4.02; Mo 0.05 -3.79 -5.22; Si -3.38 4.68 -2.97; N -1.13 -1.77 6.19; Mo 1.20 -5.77 -2.98; Mo 0.03 4.05 -5.22; N 2.05 1.18 6.18; Ti -2.54 -0.32 6.15; N 1.88 -1.77 6.18; Ti 0.65 2.67 6.16; N 4.72 -4.61 1.84; Ti -3.80 4.11 3.96; N 0.84 5.59 4.00; Ti 0.26 -3.23 6.15; Si 4.55 -1.18 -5.22; Si -4.47 1.45 -5.25; Ti 3.47 -0.29 6.13; Ti -2.38 2.67 6.21; N -2.19 5.56 3.99; Mo -3.34 -5.78 -2.94; N -3.98 1.18 6.18; Ti -2.67 -3.23 6.16; N -0.77 4.10 6.22; Si 1.18 -0.49 -7.48; Si -1.11 0.80 -7.49; Si -2.23 -5.10 -5.23; N -4.14 -1.78 6.17; Si 2.30 -5.09 -5.23; Ti 3.66 2.69 6.18; Ti 3.30 -3.25 6.11; N 2.25 4.11 6.17; Mo -1.10 -1.81 -7.46; Ti 4.72 -4.72 4.04; Si -2.23 5.37 -5.24; Si 2.29 5.36 -5.23; Ti -5.27 5.57 1.73; Mo 1.15 2.12 -7.49; Mo 4.57 -3.80 -5.21; N -1.31 -4.74 6.20; N 1.71 -4.72 6.18; Mo -4.50 4.06 -5.22; Si 1.15 -3.12 -7.48; Si -3.35 -0.50 -7.48; N 0.44 -0.32 8.20; Si 3.41 0.80 -7.50; Si -1.10 3.43 -7.49; Ti 0.82 5.53 6.17; N -3.78 4.11 6.20; Mo 3.42 -1.81 -7.47; Ti -0.99 1.21 8.31; Mo -3.37 2.12 -7.48; N -2.54 -0.31 8.16; Ti 2.10 1.14 8.24; Ti -2.17 5.56 6.17; N -5.20 5.58 3.98; Ti 1.90 -1.76 8.24; Si -1.09 -4.42 -7.49; Ti -1.12 -1.78 8.51; Si -3.38 -3.13 -7.48; N 0.29 -3.25 8.16; N 0.67 2.59 8.39; N 3.49 -0.33 8.19; Si 3.41 3.42 -7.49; Si 1.14 4.72 -7.49; N 4.73 -4.72 6.15; N -2.44 2.60 8.38; N -2.69 -3.24 8.20; Ti -4.03 1.08 8.29; N 3.61 2.60 8.17; Si 3.43 -4.42 -7.49; Ti -4.15 -1.80 8.24; N 3.30 -3.23 8.19; Ti -0.61 4.20 8.45; Si -3.39 4.71 -7.49; Mo 1.18 -5.74 -7.48; Ti -1.26 -4.76 8.31; Ti 1.78 -4.64 8.29; Si 0.04 -1.14 -9.69; Ti -5.20 5.55 6.17; Ti 2.25 4.10 8.64; Si 0.04 1.48 -9.78; N 0.89 5.59 8.17; Mo -2.25 0.19 -9.70; Mo 2.28 0.19 -9.73; Mo -3.35 -5.74 -7.49; Ti -3.93 3.99 8.45; Si -2.26 -2.45 -9.69; Si 2.28 -2.45 -9.74; N -2.10 5.60 8.38; Si -2.26 2.75 -9.73; Mo 0.03 -3.78 -9.70; Si 2.25 2.77 -9.79; Ti 4.69 -4.70 8.24; Mo 0.02 4.10 -9.76; Si 4.53 -1.14 -9.74; Si -4.49 1.46 -9.78; Si 1.16 -0.48 10.86; Si -1.10 0.71 10.92; Mo 1.09 2.18 10.78; Si 2.27 -5.05 -9.78; Si -2.26 -5.07 -9.78; Mo -1.12 -1.78 11.12; Si 1.12 -3.05 10.87; Si 3.38 0.79 10.81; Si -2.25 5.41 -9.73; N -5.21 5.61 8.39; Mo 4.53 -3.78 -9.73; Si -3.37 -0.51 10.87; Si 2.27 5.39 -9.79; Mo -4.53 4.07 -9.76; Mo -3.31 2.14 10.87; Si -1.15 3.47 10.99; Mo 3.39 -1.78 11.03; Si -1.15 -4.27 10.92; Si -3.41 -3.08 10.86; Si 3.46 3.35 10.85; Si 1.03 4.84 10.85; Si 3.41 -4.35 10.81; Mo 1.07 -5.69 10.87; Si -3.39 4.72 10.99; Mo -3.34 -5.74 10.78"}, "notes_on_the_results": {"doubts": ["In PBEsol, at the interface, there's no value. Another form or spin state lies over 0.05 eV below r²SCAN's lowest there, in that method."]}, "run_times": ["relaxations with the learned potential PET-MAD, which propose the guest's sites, 3 runs (81 to 204 atoms): 119 to 821 s each on 16 vCPUs (AMD EPYC).", "r²SCAN relaxation, 21 runs (81 to 205 atoms): 50 to 1,068 s each on 8 vCPUs (AMD EPYC, Intel Xeon).", "r²SCAN single point, with a search for lower electronic states, in the DFT code, 5 runs (81 to 82 atoms): 267 to 437 s each on 8 vCPUs (AMD EPYC).", "PBEsol stresses of the perfect crystal, for its lattice, in the DFT code (3 atoms): 20 s on 16 vCPUs (AMD EPYC).", "PBEsol single point, with a search for lower electronic states, in the DFT code, 4 runs (81 to 82 atoms): 125 to 253 s each on 8 vCPUs (AMD EPYC).", "RPBE stresses of the perfect crystal, for its lattice, in the DFT code (3 atoms): 19 s on 16 vCPUs (AMD EPYC).", "RPBE single point, with a search for lower electronic states, in the DFT code, 4 runs (81 to 82 atoms): 143 to 227 s each on 8 vCPUs (AMD EPYC).", "r²SCAN single point, with a search for lower electronic states, in the DFT code, 7 runs (204 to 205 atoms): 780 to 1,810 s each on 16 vCPUs (AMD EPYC, Intel Xeon).", "PBEsol single point, with a search for lower electronic states, in the DFT code, 6 runs (204 to 205 atoms): 26 to 44 s each on one H200.", "RPBE single point, with a search for lower electronic states, in the DFT code, 6 runs (204 to 205 atoms): 26 to 42 s each on one H200.", "r²SCAN relaxation, 7 runs (204 to 205 atoms): 13 to 20 s each on one H200.", "r²SCAN single point, with a search for lower electronic states, in the DFT code, 4 runs (204 to 205 atoms): 82 to 93 s each on one H200.", "rev-vdW-DF2 stresses of the perfect crystal, for its lattice, in the DFT code (3 atoms): 36 s on 16 vCPUs (Intel Xeon).", "rev-vdW-DF2 single point, with a search for lower electronic states, in the DFT code, 2 runs (81 to 82 atoms): 183 to 313 s each on 8 vCPUs (AMD EPYC, Intel Xeon).", "r²SCAN relaxation (433 atoms): 20 s on one H100.", "r²SCAN single point, with a search for lower electronic states, in the DFT code, 2 runs (432 to 433 atoms): 61 to 83 s each on one H100.", "PBEsol single point, with a search for lower electronic states, in the DFT code, 2 runs (432 to 433 atoms): 28 to 42 s each on one H100.", "RPBE single point, with a search for lower electronic states, in the DFT code, 2 runs (432 to 433 atoms): 34 to 42 s each on one H100.", "rev-vdW-DF2 single point, with a search for lower electronic states, in the DFT code, 2 runs (432 to 433 atoms): 29 to 45 s each on one H100."]}